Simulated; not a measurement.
{"formula": "Y5Co2Au", "space_group": "I4/mcm", "property": "a calculation that gave no result", "of": {"calculation": "a calculation of field gradients", "settings": {"element": "Au", "spin_orbit": false}}, "method": {"name": "a calculation of field gradients, for the crystal as relaxed in r²SCAN", "program": "dft"}, "notes": ["The remaining notes are on the crystal's structure and ground state.", "r²SCAN puts the magnetic metals Cr, Fe and Co too low in energy beside many of their compounds, so one that has been made can seem unstable, most of all where that element is among its competing phases.", "r²SCAN can give a metal moments that are too large, or that the real one lacks, and can choose the wrong order."], "caution": "The crystal's structure or ground state is in some doubt; see the notes after the results.", "structure": {"cell": {"a": 7.314, "c": 14.276}, "sites": [["Y", "4c", 0, 0, 0], ["Y", "16l", 0.1749, 0.6749, 0.1396], ["Co", "8h", 0.3926, 0.8926, 0], ["Au", "4a", 0, 0, 0.25]], "relaxed_in": "r²SCAN", "starting_structure": "a calculated one from the Alexandria database"}, "ground_state": {"method": "r²SCAN", "program": "dft", "energy_above_hull_meV_per_atom": 36, "magnetic_order": "antiferromagnetic"}, "notes_on_the_results": {"notes": ["The electrons settled in another state when they were calculated again.", "The remaining notes are on the crystal's structure and ground state.", "In its magnetic order, a distortion strains the crystal by up to 0.2%, which is averaged out in the structure that is given."]}, "run_times": {"this_calculation": ["r²SCAN single point with electric field gradients, 3 runs (32 atoms, 128 k-points, spin-polarised, 800 eV cutoff): 23 to 37 min each on 16 vCPUs, summing to 94 min."]}}